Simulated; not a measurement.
{"formula": "Y2S2BrCl", "space_group": "Pmm2", "property": "relaxed structure and formation energy", "method": {"name": "r²SCAN+rVV10", "program": "dft", "known_error": "On layered crystals in our tests, it missed measured formation enthalpies by 0.08 eV per atom and volumes by 1.9% on average. Its competing phases and elements may have used any of our builds. Put on one zero, their energies agreed within 0.13 meV per atom in nine of ten, but about one magnetic run in fifty ended in another state."}, "notes": ["The hull is built from a list of measured and predicted phases of these elements, in the same method. Most of those were relaxed by a learned potential and then loosely by DFT, which in a few left the potential's cell as it was.", "In our tests the cohesive energies of 22 transition metals missed by 0.4 eV per atom on average, and a compound carries its elements' errors in proportion.", "A label such as Y1 counts that element's sites, in the structure's order.", "Our list of phases has no other structure of this formula, so none was compared.", "The gap in r²SCAN+rVV10 is typically 20 to 30% too narrow, by our tests."], "caution": "Some of these results are doubtful; see the notes after them.", "structure": {"cell": {"a": 4.03, "b": 5.354, "c": 7.711}, "sites": [["Y", "1a", 0, 0, 0], ["Y", "1d", 0.5, 0.5, 0.2982], ["S", "1b", 0, 0.5, 0.0585], ["S", "1c", 0.5, 0, 0.243], ["Br", "1b", 0, 0.5, 0.5518], ["Cl", "1c", 0.5, 0, 0.7746]], "relaxed_in": "r²SCAN+rVV10", "before_relaxation": {"source": "a calculated one from the Open Quantum Materials Database", "space_group": "Pmm2", "cell": {"a": 4.035, "b": 5.377, "c": 8.593}, "sites": [["Y", "1a", 0, 0, 0], ["Y", "1d", 0.5, 0.5, 0.2681], ["S", "1b", 0, 0.5, 0.0508], ["S", "1c", 0.5, 0, 0.218], ["Br", "1b", 0, 0.5, 0.4979], ["Cl", "1c", 0.5, 0, 0.7949]]}}, "values": {"formation_energy_eV_per_atom": -2.425, "energy_above_hull_meV_per_atom": 7, "cohesive_energy_eV_per_atom": 5.36, "band_gap_eV": 3.24, "gap_is_direct": true, "least_direct_gap_eV": 3.24, "density_g_per_cm3": 3.57, "volume_Å3_per_atom": 27.73, "magnetic_order": "none", "dimensions_of_bonding": 2, "is_polar": true, "nearest_neighbours_Å": {"Y–Cl": 2.66, "Y–S": 2.71, "Y–Br": 2.81}, "neighbours": {"Y1": "2 Cl at 2.66 Å and 4 S (2 at 2.71 and 2 at 2.75 Å) [YCl₂S₄ octahedron, angles 84 to 98°]", "Y2": "4 S (2 at 2.71 and 2 at 2.73 Å) and 2 Br at 2.81 Å [YS₄Br₂ octahedron, angles 84 to 96°]", "S1": "4 Y (2 at 2.71 and 2 at 2.73 Å)", "S2": "4 Y (2 at 2.71 and 2 at 2.75 Å)", "Br": "2 Y at 2.81 Å (92° apart)", "Cl": "2 Y at 2.66 Å (98° apart)"}, "lowest_mixture_of_other_formulas": [{"formula": "YSBr", "space_group": "Pmmn", "share_of_atoms": 0.5, "formation_energy_eV_per_atom": -2.304, "structure_is_by_analogy": true}, {"formula": "YSCl", "space_group": "P2_1/c", "share_of_atoms": 0.5, "formation_energy_eV_per_atom": -2.559, "structure_is_by_analogy": true}], "energy_above_that_mixture_meV_per_atom": 7}, "notes_on_the_results": {"notes": ["DFT reaches this structure both by itself and after a learned potential has taken the relaxation's first steps. No distortion of lower symmetry was looked for, except any that an order of spins or orbitals brings, so the crystal may be unstable against one.", "The crystal's relaxation moved far from the starting structure.", "Through its 4 S and 2 Cl, Y1 shares edges with 6 Y, and corners with 2 Y (Y–S–Y 161°). Through its 4 S and 2 Br, Y2 shares edges with 6 Y, and corners with 2 Y (Y–S–Y 162°).", "The strongest bonds, judged by their lengths, form layers, and the shortest contact between those is Br–Cl at 3.77 Å.", "The formation energy is relative to hcp Y (ferromagnetic in r²SCAN+rVV10, unlike the real metal; the moments lower that metal by about 40 meV per Y atom), orthorhombic S₈, solid Br₂ and Cl₂ molecules.", "No moments survive from a start with parallel spins.", "The band gap is direct, at Γ."]}, "run_times": {"relaxation_and_ground_state": ["The learned potential PET-MAD, first guess at the structure, which DFT may not use (6 atoms): 14 s on 4 vCPUs (AMD EPYC).", "r²SCAN+rVV10 single point, 2 runs (6 atoms, 48 k-points, spin-polarised): 12 s each on 4 vCPUs (Intel Xeon).", "r²SCAN+rVV10 relaxation, 3 runs (6 atoms): from 8 s (36 k-points, 4 steps) to 13 s (48 k-points, 7 steps) on 4 vCPUs (Intel Xeon), summing to 31 s.", "r²SCAN+rVV10 relaxation (6 atoms, 240 k-points, 2 steps): 11 s on 16 vCPUs (Intel Xeon).", "r²SCAN+rVV10 single point with band energies, 2 runs (6 atoms, 48 k-points): 5 s (bands at 4 k-points) and 9 s (bands at 87 k-points) on 4 vCPUs (Intel Xeon).", "Together these used 8.5 vCPU-minutes."]}}